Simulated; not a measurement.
{"formula": "K2Y(CO3)(PO4)", "space_group": "P2_1/m", "property": "refractive index and optical absorption", "method": {"name": "r²SCAN by independent particles, moved to HSE06's gap, without excitons, local fields, phonons or spin–orbit coupling", "program": "dft", "known_error": "In our tests on 54 crystals with direct gaps over 1.2 eV, it missed the refractive index measured below the gap by 3% on average, while Abbe numbers were about a quarter too high, and absorption near the edge was often only half the measured."}, "notes": ["The onsets share the error of HSE06's gap. In our tests on 19 crystals other than halides to which it gave over 6 eV, HSE06 missed the measured gap, mostly an edge of absorption, by 0.65 eV on average, and was usually too narrow.", "The remaining notes are on the crystal's structure and ground state.", "The gap in r²SCAN is typically 20 to 30% too narrow, by our tests."], "values": {"refractive_index_at_long_wavelengths": 1.54, "electronic_permittivity": 2.36, "refractive_index_at_589_nm": 1.55, "refractive_index_at_589_nm_by_polarisation": {"along b": 1.51, "at 12° from a": 1.55, "at 13° from c": 1.58}, "birefringence_at_long_wavelengths": 0.069, "birefringence_at_589_nm": 0.073, "abbe_number": 65, "onset_of_direct_absorption_at_1_per_μm_eV": 7.01, "onset_above_band_gap_eV": 0.74, "onset_of_direct_absorption_at_10_per_μm_eV": 7.88, "direct_absorption_at_589_nm_per_μm": 0, "efficiency_of_an_ideal_solar_cell_0.5_μm_thick_by_direct_absorption_percent": 0.0}, "structure": {"cell": {"a": 5.632, "b": 7.079, "c": 10.014, "beta": 90.3}, "sites": [["K", "4f", 0.2575, 0.0194, 0.2159], ["Y", "2e", 0.2044, 0.25, 0.622], ["C", "2e", 0.2565, 0.25, 0.8935], ["P", "2e", 0.7107, 0.25, 0.4331], ["O", "2e", 0.0473, 0.25, 0.8375], ["O", "2e", 0.2894, 0.25, 0.0166], ["O", "2e", 0.4337, 0.25, 0.8083], ["O", "2e", 0.4352, 0.25, 0.4393], ["O", "2e", 0.8121, 0.25, 0.5776], ["O", "4f", 0.2034, 0.5707, 0.6389]], "relaxed_in": "r²SCAN", "starting_structure": "a calculated one from the Materials Project"}, "ground_state": {"method": "r²SCAN", "program": "dft", "energy_above_hull_meV_per_atom": 54, "magnetic_order": "none"}, "notes_on_the_results": {"notes": ["Every transition is moved up by 1.14 eV, which makes the least direct gap 6.32 eV, as in HSE06. The band gap in HSE06 is 6.27 eV, and without phonons nothing is absorbed between the two.", "The transition across r²SCAN's least direct gap, at Γ, is forbidden or nearly so: its Kane energy 2|p|²/m is under 0.01 eV. The first transition at that point whose mean Kane energy is 1 eV or more lies 1.82 eV higher.", "Direct absorption that is under 1 per μm, but can still matter in a thick piece, begins at the least direct gap of 6.32 eV.", "Some polarisation reaches 1 per μm at 6.99 eV, and at 7.23 eV all of them do, a spread of 0.23 eV. The first polarisation lies at 33° from a and the last along b, 90° apart.", "Up to 13 eV, the mean ε₂, smoothed by 0.1 eV, has peaks of 1.9 at 8.5 eV, 3.0 at 9.6 eV and 2.1 at 12.5 eV."]}, "run_times": {"this_property": ["HSE06 single point with band energies (24 atoms, 18 k-points, bands at 6 k-points): 14 s on 16 vCPUs (AMD EPYC).", "r²SCAN single point with independent-particle optics (24 atoms, 40 k-points, 171 bands, k·p interpolation between the k-points): 82 s on 4 vCPUs (Intel Xeon).", "r²SCAN single point with independent-particle optics (24 atoms, 40 k-points, 1 k-point for the optics, 60 empty bands): 34 s on 4 vCPUs (Intel Xeon).", "Together these used 11 vCPU-minutes."]}}